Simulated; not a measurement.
{"formula": "NaAgSe", "space_group": "P4/nmm", "property": "spin–orbit splittings at the band edges", "method": {"name": "r²SCAN with spin–orbit coupling", "program": "dft", "known_error": "In our tests on 11 semiconductors with no atom heavier than tellurium, r²SCAN's split-off energies were typically 5% under the measured ones (in Carrier and Wei, arXiv:cond-mat/0403409), while its gaps are usually too narrow, and its spin splittings have had only one test against measurement (Sakano et al., arXiv:1205.3005)."}, "notes": ["The bands, and so the gap, were made self-consistent with spin–orbit coupling, with no atom moved.", "The crystal has an inversion, which with time reversal keeps every level twofold, so no band's spins are split.", "The remaining notes are on the crystal's structure and ground state.", "r²SCAN puts Cu's and Ag's filled d levels too high, so such a compound's gap is typically 0.6 to 1.1 eV too narrow, and can close."], "structure": {"origin_choice": 2, "cell": {"a": 4.223, "c": 7.296}, "sites": [["Na", "2c", 0.25, 0.25, 0.3425], ["Ag", "2a", 0.75, 0.25, 0], ["Se", "2c", 0.25, 0.25, 0.7486]], "relaxed_in": "r²SCAN", "starting_structure": "a calculated one, made by putting other elements into a structure from the Materials Project or the Crystallography Open Database and relaxing it with the learned potential PET-OMat"}, "values": {"r²SCAN_gap_without_the_coupling_eV": 0.55, "r²SCAN_gap_with_the_coupling_eV": 0.46, "valence_top_at": "Γ", "conduction_bottom_at": "Γ", "valence_spin_splitting_meV": 0, "valence_spin_splitting_coefficient_α_eV_Å": 0, "conduction_spin_splitting_meV": 0, "conduction_spin_splitting_coefficient_α_eV_Å": 0}, "ground_state": {"method": "r²SCAN", "program": "dft", "energy_above_hull_meV_per_atom": 0, "magnetic_order": "none"}, "notes_on_the_results": {"notes": ["Without the coupling, neither edge is a threefold level that lies clear of the other bands, so no split-off energy is given."]}, "run_times": {"this_property": ["r²SCAN+SOC single point with band energies (6 atoms, 128 k-points, with a search for the band edges over many further k-points): 8 s on 16 vCPUs (Intel Xeon)."]}}